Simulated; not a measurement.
{"step": "Rh(hfac)(CO)2* + O* → Rh(hfac)(CO)* + CO2*", "abbreviations": {"hfac": "hexafluoroacetylacetonate, C5HO2F6"}, "face": "Rh(111)", "about": "Part of a network of reactions for the thermal atomic layer deposition of Rh on itself. The slab was cut from the crystal at rev-vdW-DF2's lattice (a = 3.811 Å), and is 6.6 Å thick, with its lowest 50% of atoms held. In rev-vdW-DF2's tests of this slab with Cl, CO and an adatom, a finer k-mesh than the energies' moved an energy of adsorption by up to 0.01 eV (0.6%), a wider cell (where the site was the same) by 0.04 eV (2.1%), and more held layers by 0.06 eV (3.0%), where the percentages are of those energies' mean size. The clean slab has no moment in rev-vdW-DF2, but r²SCAN+rVV10 has a magnetic state that is 3 meV an atom lower, which isn't used.", "method": "Plane-wave PAW DFT in our DFT code. rev-vdW-DF2 made the structures and vibrations, from starts that learned potentials proposed, and r²SCAN+rVV10, optB88-vdW and RPBE are single points on those structures. optB88-vdW is close kin to rev-vdW-DF2, so their agreement shows little, and RPBE has no dispersion, so it binds large fragments too weakly. A star marks what is adsorbed. Each fragment is alone in its cell on a clean face, where a film that grows is crowded and rough. Energies are electronic, with no zero-point energy unless they say so. The slab is Rh100, with its lowest 50 atoms held, in a cell of 1.57 nm² by 25 Å, with a dipole correction. Its k-mesh is 2×2 shifted for structures and 3×3 for energies, which are extrapolated from a Gaussian smearing of 0.2 eV. Each energy had a search for lower electronic states. rev-vdW-DF2's also tested for a magnet, and the other methods have spin only where it found one. Wavenumbers are with the slab held still, so by the reduced mass the stretch of a bond to one of its atoms is too low, by up to about half where that atom is much the lighter. Reactants and products are each at their lowest found, and apart, from runs that aren't among those timed here. For a metal complex that any cycle doses, a whole silane, H2, O2, O3 and N2O, that is only among the forms in which it lands from the gas. Atoms count as bonded within 1.22 times the sum of their covalent radii plus 0.1 Å, and hollows of different stacking aren't told apart.", "search": "The learned potential PET-MAD began 18 scans and 40 guesses with the bonds half made, and refined the lowest. Another learned potential climbed from 32 copies of the lowest tops. DFT tried 1 of the lowest paths, and a lower one may exist. Moves between sites and conformers are taken to be faster than the step. One calculator jumped between all these structures, which is the likely cause of any warning on its trajectory's energy.", "known_errors": ["Against 15 barriers of small molecules on Ru, Rh, Ir and NiAl, derived from measurements (three are those of functionals that match molecular beams, one of them RPBE), the mean absolute error was 0.41 eV (46% of the mean size) in rev-vdW-DF2, 0.50 (55%) in r²SCAN+rVV10, 0.35 (39%) in optB88-vdW and 0.16 (18%) in RPBE. On average rev-vdW-DF2 put the 7 from the gas 0.56 eV (77%) too low, the 5 splittings on the surface 0.29 eV (31%) too low and the 3 recombinations 0.28 eV (22%) too high. In rev-vdW-DF2, 29 differences between them of over 0.2 eV (0.87 on average) were 58% off, and 86% had the right sign. So rev-vdW-DF2 missed our pass mark (0.2 eV and 25%, with differences under 50% off and 85% right in sign). RPBE met it. Trends between faces are barely tested. No measured case had a halogen, a precursor or a large ligand, or was on Mo or a silicide.", "In all 26 whole reactions that were checked against tabulated enthalpies (of metal halides, carbonyls and RuO₄), all four methods put the way from the gaseous precursor to the film too far uphill, by a mean 1.6 to 1.9 eV a molecule (47% to 57% of the mean size). Their spread doesn't show this error, and how it's shared among the steps is unknown.", "A random 162 steps were searched again on PET-MAD alone, about three times as hard and from another seed. In rev-vdW-DF2 its top was over 0.1 eV lower (about 14% of a typical barrier) in 24, and that much higher in 11. Only 10 of the lower ones were converged saddles that lead to the products, and those were at most 0.5 eV lower.", "As a test of the program alone, VASP made r²SCAN+rVV10 single points on the same structures for 1099 steps of smaller fragments without spin. Its barriers differed from our DFT code's by a mean 0.004 eV (0.6% of their mean size), and by at most 0.03."], "outcome": "The top is a saddle that was converged on DFT's forces, with a negative curvature along its mode. DFT relaxations from its two sides gave the structures before and after it. Those could stop at 0.05 eV/Å, so either may be a shelf and no true minimum. It's the highest point of a path of several stages, not all of which DFT followed.", "top_above_the_reactants_eV": {"rev-vdW-DF2": 1.37, "r²SCAN+rVV10": 1.46, "optB88-vdW": 1.36, "RPBE": 1.43, "range": "0.10 eV, 7% of their mean size (0.10 eV without RPBE)"}, "reaction_energy_eV": {"rev-vdW-DF2": 1.03, "r²SCAN+rVV10": 1.32, "optB88-vdW": 0.94, "RPBE": 0.23, "range": "1.09 eV, 124% of their mean size (0.38 eV without RPBE)", "signs": "agree"}, "rates": {"about": "By transition-state theory, at kT/h over the highest in free energy of the top and the two sides, with no tunnelling, diffusion or count of equivalent paths. Where two fragments meet, a constant is per site, and is to be multiplied by both coverages. The adsorbate's atoms vibrate harmonically on a rigid slab, with imaginary modes and those under 50 cm⁻¹ raised to that, which understates the entropy of what is loosely bound.", "°C": [200, 300, 400], "forward": {"rev-vdW-DF2_zero_point_change_to_the_top_eV": -0.02, "rev-vdW-DF2_prefactor_over_the_top_at_300_°C_per_s": "6.5e+12", "log10_rate_constant_per_s": {"rev-vdW-DF2": [-1.6, 0.9, 2.7], "r²SCAN+rVV10": [-2.6, 0.1, 2.0], "optB88-vdW": [-1.5, 1.0, 2.8], "RPBE": [-2.2, 0.4, 2.3], "range": [1.1, 0.9, 0.8], "range_without_RPBE": [1.1, 0.9, 0.8]}}, "backward": {"rev-vdW-DF2_zero_point_change_to_the_top_eV": -0.07, "rev-vdW-DF2_prefactor_over_the_top_at_300_°C_per_s": "1.1e+10", "log10_rate_constant_per_s": {"rev-vdW-DF2": [7.2, 7.7, 8.0], "r²SCAN+rVV10": [9.2, 9.4, 9.5], "optB88-vdW": [6.3, 7.0, 7.4], "RPBE": [-2.0, 0.1, 1.6], "range": [11.2, 9.3, 7.9], "range_without_RPBE": [2.9, 2.4, 2.1]}}}, "in_rev-vdW-DF2": {"apart": {"Rh(hfac)(CO)2*": "Rh to 3 Rh; C to 1 Rh (×5); O to 1 Rh", "O*": "O to 3 Rh", "Rh(hfac)(CO)*": "Rh to 3 Rh; C to 1 Rh (×3); O to 1 Rh", "CO2*": "no bond to the slab"}, "along_the_path": {"before": {"eV_against_the_top_on_the_structures_mesh": -0.67, "parting_Rh1–C2_Å": 1.97, "forming_C2–O20_Å": 2.55, "bonded": "Rh to 3 Rh; C to 1 Rh (×5); O to 1 Rh; O to 3 Rh"}, "top": {"eV_against_the_top_on_the_structures_mesh": 0.0, "parting_Rh1–C2_Å": 1.99, "forming_C2–O20_Å": 1.64, "bonded": "Rh to 3 Rh; C to 1 Rh (×5); O to 1 Rh; O to 3 Rh"}, "after": {"eV_against_the_top_on_the_structures_mesh": -0.15, "parting_Rh1–C2_Å": 2.08, "forming_C2–O20_Å": 1.37, "bonded": "Rh to 3 Rh; C to 1 Rh (×5); O to 1 Rh; O to 2 Rh"}}, "at_the_top": {"bonds_to_the_slab_Å": {"Rh1–Rh(s)": [2.48, 2.72, 2.94], "C2–Rh(s)": [2.35], "C4–Rh(s)": [1.97], "C7–Rh(s)": [2.28], "C8–Rh(s)": [2.21], "C10–Rh(s)": [2.15], "O11–Rh(s)": [2.27], "O20–Rh(s)": [2.08, 2.11, 2.19]}, "own_bonds_Å": {"Rh1–C2": 1.99, "C2–O3": 1.18, "Rh1–C4": 2.05, "C4–O5": 1.17, "Rh1–O6": 2.04, "O6–C7": 1.32, "C7–C8": 1.47, "C8–C10": 1.45, "Rh1–O11": 2.18, "C10–O11": 1.35, "C10–C12": 1.54, "C12–F13": 1.36, "C12–F14": 1.35, "C12–F15": 1.35, "C7–C16": 1.55, "C16–F17": 1.35, "C16–F18": 1.36, "C16–F19": 1.35, "C2–O20": 1.64}, "bader_charge_e": -1.4, "bader_charges_e": {"Rh1": 0.69, "C2": 1.09, "O3": -1.09, "C4": 0.85, "O5": -1.06, "O6": -1.02, "C7": 0.65, "C8": -0.09, "C10": 0.57, "O11": -1.01, "C12": 1.75, "F13": -0.64, "F14": -0.61, "F15": -0.64, "C16": 1.75, "F17": -0.64, "F18": -0.64, "F19": -0.61, "O20": -0.78}, "work_function_eV": {"clean": 5.42, "with_it": 5.91}, "d_band_centre_of_the_bonded_atoms_when_clean_eV": -1.77, "largest_move_of_a_slab_atom_Å": 0.22, "wavenumbers_cm-1": "354i 42 53 61 65 67 70 79 87 95 116 129 145 161 183 187 202 218 223 245 272 275 307 328 346 359 376 384 400 411 440 459 474 488 505 508 554 570 590 625 635 658 716 766 804 886 985 1027 1065 1073 1093 1095 1158 1202 1239 1275 1380 1774 1839 3047", "structure_Å": "Rh1 0.00 0.00 2.16; C2 -0.20 -1.97 2.36; O3 -0.77 -2.65 3.14; C4 -2.02 0.36 2.17; O5 -2.78 0.47 3.06; O6 1.95 -0.29 2.68; C7 2.94 0.53 2.35; C8 2.76 1.97 2.17; H9 3.62 2.56 2.50; C10 1.50 2.70 2.20; O11 0.26 2.16 2.16; C12 1.51 3.97 3.06; F13 0.54 4.85 2.71; F14 1.28 3.63 4.35; F15 2.70 4.63 3.02; C16 4.19 0.15 3.18; F17 4.51 -1.16 3.05; F18 5.29 0.88 2.86; F19 3.94 0.37 4.49; O20 0.93 -2.75 1.46; Rh(s) -0.53 -1.96 0.03; Rh(s) -1.86 0.40 0.21; Rh(s) 0.87 0.38 -0.14; Rh(s) 3.52 0.38 0.15; Rh(s) 2.23 2.76 0.18; Rh(s) -0.48 2.73 0.09; Rh(s) 0.86 -4.33 0.06; Rh(s) 2.24 -1.96 0.05"}}, "notes": ["Whatever has over nine atoms other than H is in a wider cell than the rest. Each energy is taken against its own cell's clean slab."], "run_times": ["a search for a fragment's poses with the learned potential PET-MAD (119 atoms): 3,265 s on 16 vCPUs (Intel Xeon).", "a search for a step's saddles with the learned potential PET-MAD (120 atoms): 2,353 s on 16 vCPUs (AMD EPYC).", "rev-vdW-DF2 search for a saddle and its ends in our DFT code, with the learned potential PET-MAD choosing the steps (120 atoms): 1,462 s on 16 vCPUs (AMD EPYC).", "rev-vdW-DF2 relaxation of a slab in our DFT code (100 atoms): 59 s on 16 vCPUs (AMD EPYC).", "rev-vdW-DF2 single point on a slab in our DFT code, with a search for lower electronic states, 3 runs (100 to 120 atoms): 37 to 1,130 s each on 16 vCPUs (AMD EPYC).", "r²SCAN+rVV10 single point on a slab in our DFT code, with a search for lower electronic states, 2 runs (100 to 120 atoms): 352 to 410 s each on 16 vCPUs (AMD EPYC).", "optB88-vdW single point on a slab in our DFT code, with a search for lower electronic states, 2 runs (100 to 120 atoms): 75 to 215 s each on 16 vCPUs (AMD EPYC).", "RPBE single point on a slab in our DFT code, with a search for lower electronic states, 2 runs (100 to 120 atoms): 57 to 95 s each on 16 vCPUs (AMD EPYC).", "searches for saddles and their ends with a learned potential, and not DFT (120 atoms): 16 s on one shared H100.", "rev-vdW-DF2 force constants of an adsorbate by finite differences in our DFT code, 4 runs (120 atoms): 1,329 to 3,874 s each on 16 vCPUs (AMD EPYC, Intel Xeon)."]}